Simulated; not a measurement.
{"formula": "Rb3KCd2H8", "space_group": "P-3m1", "property": "Bader charges", "method": {"name": "r²SCAN, with Bader's analysis of the density", "program": "our DFT code", "known_error": "In our tests on over 100 crystals, our DFT code's and VASP's mean charges of an element differed by 0.01 e in the median, and by about 0.3 e at most, in perchlorates, where our DFT code's match a calculation with all the electrons."}, "notes": ["Sites are numbered by element in the order of the structure's list, and are given only where an element's atoms differ by 0.05 e or more.", "A Bader charge is not an oxidation state: in a salt it's usually smaller, and in an alloy it also counts how the atoms share the space.", "Our own script averages the atoms' charges, and gives any maximum of the density on a bond between two like atoms of a non-metal or metalloid to those atoms.", "The remaining notes are on the crystal's structure and ground state.", "The gap in r²SCAN is typically 20 to 30% too narrow, by our tests."], "values": {"mean_charges_e": {"Rb": 0.82, "K": 0.78, "Cd": 0.53, "H": -0.54}, "charges_of_unlike_sites_e": {"H1": -0.49, "H2": -0.56}, "mean_basin_volumes_Å3": {"Rb": 31.2, "K": 21.6, "Cd": 26.3, "H": 15.2}}, "structure": {"cell": {"a": 6.36, "c": 8.262}, "sites": [["Rb", "1a", 0, 0, 0], ["Rb", "2d", "1/3", "2/3", 0.3254], ["K", "1b", 0, 0, 0.5], ["Cd", "2d", "1/3", "2/3", 0.7837], ["H", "2d", "1/3", "2/3", -0.0013], ["H", "6i", 0.1793, 0.8207, 0.6974]], "relaxed_in": "r²SCAN", "starting_structure": "a calculated one from the Alexandria database"}, "ground_state": {"method": "r²SCAN", "program": "our DFT code", "energy_above_hull_meV_per_atom": 22, "magnetic_order": "none"}, "run_times": {"this_property": ["Our DFT code, r²SCAN single point with Bader charges (14 atoms, 144 k-points): 24 s on 4 vCPUs (Intel Xeon)."]}}